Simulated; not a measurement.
{"formula": "Sc2HfZr4", "space_group": "R3m", "property": "magnetic ground state among collinear orders", "method": {"name": "r²SCAN", "program": "dft", "known_error": "On metals with no moment on V to Ni or in an f shell in our tests, it told rightly whether a magnet has a net moment or is an antiferromagnet in 4 of 7, gave moments to 7 of 18 that have no magnetic order, and made weak magnets' moments several times too large. Its competing phases and elements may have used any of our builds. Put on one zero, their energies agreed within 0.13 meV per atom in nine of ten, but about one magnetic run in fifty ended in another state."}, "notes": ["The moments are spins alone, and a site's is that within a sphere whose radius is about 0.4 of its atom's shortest bond.", "A label such as Sc2 counts that element's sites, in the structure's order.", "The values with spin–orbit coupling rest on a further run, with no atom moved and the spins started along c. All the others leave it out."], "caution": "Some of these results are doubtful; see the notes after them.", "structure": {"cell": {"a": 3.251, "c": 54.227}, "sites": [["Sc", "3a", 0, 0, 0], ["Sc", "3a", 0, 0, 0.0957], ["Hf", "3a", 0, 0, 0.1913], ["Zr", "3a", 0, 0, 0.2851], ["Zr", "3a", 0, 0, 0.3806], ["Zr", "3a", 0, 0, 0.8119], ["Zr", "3a", 0, 0, 0.9046]], "relaxed_in": "r²SCAN", "starting_structure": "a calculated one from the Alexandria database"}, "values": {"magnetic_order": "ferromagnetic", "kind_of_order_is_decided_in_this_method": false, "net_moment_μB_per_formula_unit": 0.27, "magnetisation_T": 0.019, "site_moments_μB": {"Sc2": 0.14}, "spin_polarisation_at_fermi_level_percent": -2, "with_spin_orbit": {"net_spin_moment_μB_per_formula_unit": 0.25}, "without_it_on_the_same_k_points": {"net_spin_moment_μB_per_formula_unit": 0.24}, "list_of_orders": [{"order": "parallel spins", "energy_meV_per_magnetic_atom": 0}, {"order": "no moments", "energy_meV_per_magnetic_atom": 0.9}]}, "ground_state": {"method": "r²SCAN", "program": "dft", "energy_above_hull_meV_per_atom": 56}, "notes_on_the_results": {"notes": ["By their coarse meshes of k-points, the list's energies can be several meV off.", "The polarisation is averaged over about 0.1 eV, and is negative since it favours the minority spin.", "The magnetic order is undecided, since the lowest states are too close to rank with confidence. The values are for one of them. DFT often gives a metal weak moments that the real one lacks, so this one's may not be real.", "This is the lowest state found from ten collinear starts. The list's distances and energies, per magnetic atom, are from rougher runs with fewer k-points, on the structure relaxed from parallel spins. With the full k-points, and relaxed only where that promised a gain, the best other state lies 1.0 meV per magnetic atom higher. The atoms that count as magnetic here are half of the Sc."]}}